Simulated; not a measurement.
{"formula": "LiCe2AgO2Te2", "space_group": "P-4m2", "property": "refractive index and optical absorption", "method": {"name": "r²SCAN by independent particles, moved to HSE06's gap, without excitons, local fields, phonons or spin–orbit coupling", "program": "dft", "known_error": "We have no test on magnets, and in our tests on 54 other crystals with direct gaps over 1.2 eV, it missed the refractive index measured below the gap by 3% on average."}, "notes": ["Spin–orbit coupling, which is left out, splits a partly filled f shell, and may change the gap and this spectrum markedly.", "The onsets share the error of HSE06's gap. We have no test on such magnets, and in our tests on 44 magnetic insulators of 3d metals HSE06 missed the measured gap by 0.7 eV on average.", "The remaining notes are on the crystal's structure and ground state.", "r²SCAN leaves the 4f electron of trivalent Ce at the Fermi level, which can make an insulator a metal. A partly filled 4f shell has several states in r²SCAN, and a calculation can end in one that is up to 0.1 eV per atom above the lowest.", "Beside the open 4f shell of trivalent Ce, Eu or Yb, the gap in r²SCAN usually opens at the 4f levels, and was 4 to 8 times too narrow in our tests on five oxides.", "r²SCAN can choose the wrong magnetic order, or give one to a crystal that really has none."], "caution": "Some of these results are doubtful; see the notes after them.", "structure": {"cell": {"a": 4.201, "c": 9.769}, "sites": [["Li", "1a", 0, 0, 0], ["Ag", "1b", 0.5, 0.5, 0], ["Ce", "2g", 0, 0.5, 0.3838], ["O", "1c", 0.5, 0.5, 0.5], ["O", "1d", 0, 0, 0.5], ["Te", "2g", 0, 0.5, 0.8076]], "relaxed_in": "r²SCAN", "starting_structure": "a calculated one from the Open Quantum Materials Database"}, "values": {"refractive_index_at_long_wavelengths": 2.4, "electronic_permittivity": 5.76, "refractive_index_at_589_nm": 2.52, "birefringence_at_long_wavelengths": 0.001, "birefringence_at_589_nm": 0.0, "abbe_number": null, "onset_of_direct_absorption_at_1_per_μm_eV": 2.7, "onset_above_band_gap_eV": 0.14, "onset_of_direct_absorption_at_10_per_μm_eV": 4.38, "direct_absorption_at_589_nm_per_μm": 0, "efficiency_of_an_ideal_solar_cell_0.5_μm_thick_by_direct_absorption_percent": 8.5}, "ground_state": {"method": "r²SCAN", "program": "dft", "energy_above_hull_meV_per_atom": 4, "magnetic_order": "ferromagnetic", "kind_of_order_is_decided_in_this_method": false}, "notes_on_the_results": {"notes": ["Every transition is moved up by 1.90 eV, which makes the least direct gap 2.55 eV, as in HSE06. That is also its band gap. The calculated cell, of 32 atoms, is nearly 4 copies of a smaller one, whose bands it folds together, so the least direct gap here may be an indirect gap of that smaller cell.", "The transition across r²SCAN's least direct gap is forbidden or nearly so: its Kane energy 2|p|²/m is under 0.01 eV. The first transition at that point whose mean Kane energy is 1 eV or more lies 1.05 eV higher.", "The polarisations' onsets lie close together: their spread, from where one reaches 1 per μm to where all do, is 0.01 eV.", "Up to 10 eV, the mean ε₂, smoothed by 0.1 eV, has peaks of 0.80 at 2.9 eV, 9.5 at 5.7 eV, 9.6 at 6.7 eV and 9.8 at 7.4 eV.", "The index rises by 0.1283 from 656 to 486 nm, for an Abbe number of 11.8, which doesn't count, since the crystal absorbs at or near those wavelengths.", "Sunlight (AM1.5G) offers 5.6 mA/cm² above the band gap of 2.55 eV, of which a film 500 nm thick on a mirror, with no reflection at its front, absorbs 4.1. With only the radiative loss of a perfect absorber with that gap, a film's efficiency would be 8.5%. That is as uncertain as the absorption near the edge.", "The shift exceeds the gap that it corrects, so the strength of the absorption near the edge is uncertain. Where that absorption is strong, the index is uncertain too, even at long wavelengths. In a magnet one shift for all transitions is crude, and those within an ion's own shell, which colour many such crystals, are missing. If p, d or f levels of Te form a band edge, spin–orbit coupling mixes them, which can brighten a weak or forbidden transition, though not one that parity forbids. r²SCAN misplaces the f levels of Ce, so the transitions from or to them are unreliable.", "The remaining notes are on the crystal's structure and ground state.", "The magnetic order is undecided, since no other order was obtained on this structure.", "A distortion to a lower symmetry shifts atoms by up to 0.01 Å, which is averaged out in the structure that is given."]}, "run_times": {"this_property": ["HSE06 single point with band energies, with its SCF unconverged, 2 runs (32 atoms, 8 k-points, bands at 3 k-points, spin-polarised): 99 s to 5.8 min each on 32 vCPUs.", "PBEsol+U single point, 2 runs (32 atoms, 4 k-points, spin-polarised): 56 s to 24 min each on 4 vCPUs (Intel Xeon).", "PBEsol+U search for the lowest filling of the orbitals (32 atoms, 4 k-points, spin-polarised, light settings): 4.5 min on 16 vCPUs (AMD EPYC).", "HSE06 single point with band energies (32 atoms, 8 k-points, bands at 3 k-points, spin-polarised): 7.6 min on 32 vCPUs (Intel Xeon).", "r²SCAN single point with independent-particle optics, with its SCF unconverged, 4 runs (32 atoms, 64 k-points, spin-polarised): from 4.4 min (1 k-point for the optics, 142 empty bands) to 19 min (226 empty bands) on 16 vCPUs, summing to 49 min.", "r²SCAN single point with independent-particle optics, 2 runs (32 atoms, 64 k-points, spin-polarised): 15 min (1 k-point for the optics, 142 empty bands) and 64 min (226 empty bands, k·p interpolation between the k-points) on 32 vCPUs (Intel Xeon).", "Together these used 66 vCPU-hours."]}}